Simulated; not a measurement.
{"formula": "Ta2WMn", "space_group": "Pmma", "property": "optical response and colour of a metal", "method": {"name": "r²SCAN", "program": "dft", "known_error": "In our tests on 21 metals, its reflectance near 633 nm missed the measured one by 4 percentage points in the median, but by 19 to 28 in copper, TiN and AuAl₂, and in an earlier test by 38 in VN."}, "notes": ["The spectrum is that of independent particles, without local fields or spin–orbit coupling. The free electrons' damping isn't calculated, but taken as 0.1 eV. The transitions between bands are smeared by 0.1 eV, and their lifetimes, which would smooth peaks and dips, are left out.", "A reflectance is a flat surface's at normal incidence, and the colour is that of its mirror reflection in daylight. They and ε are means over polarisations. The film is free-standing and has that mean ε, and the sunlight is AM1.5G. The sphere is far smaller than the wavelength, and a value for a range is a mean over photon energy.", "The lowest plasmon is taken as the first energy at which ε₁ rises through zero with an ε₂ under 2, or under 5 if that zero is sharp. The strongest peak of energy loss can lie far higher. Over 8 eV ε₁ often grazes zero, so the plasmon can be many eV wide, and another zero could have counted. Its energy hasn't been tested against measurement."], "values": {"unscreened_plasma_energy_of_free_electrons_eV": 5.74, "least_unscreened_plasma_energy_over_polarisations_eV": 5.12, "polarisation_of_plasmon_and_onset": "along b", "lowest_plasmon_eV": 23.03, "interband_onset_eV": null, "reflectance_percent": {"450 nm": 57, "550 nm": 57, "633 nm": 55, "650 nm": 55}, "permittivity_at_633_nm": {"ε1": 5.4, "ε2": 26}, "interband_ε2": {"0.5 eV": 46, "0.75 eV": 39, "1 eV": 35, "1.25 eV": 30, "1.5 eV": 28, "2 eV": 26, "3 eV": 20, "5 eV": 18}, "colour_CIELAB": {"L*": 80, "a*": -1, "b*": 0, "C*": 1}, "sunlight_absorbed_by_an_opaque_piece_percent": 39, "daylight_through_a_10_nm_film_percent": 16, "width_of_hyperbolic_range_eV": 0.0, "absorption_of_a_small_sphere_in_water_um2_per_um3": {"400 to 700 nm": 10, "700 to 1350 nm": 4.6}, "mean_interband_ε2_from_800_to_2500_nm": 34}, "structure": {"cell": {"a": 4.465, "b": 3.14, "c": 8.876}, "sites": [["Ta", "2e", 0.25, 0, 0.1148], ["Ta", "2e", 0.25, 0, 0.634], ["W", "2f", 0.25, 0.5, 0.3708], ["Mn", "2f", 0.25, 0.5, 0.8801]], "relaxed_in": "r²SCAN", "starting_structure": "a calculated one from the Alexandria database"}, "ground_state": {"method": "r²SCAN", "program": "dft", "energy_above_hull_meV_per_atom": 60, "magnetic_order": "none"}, "notes_on_the_results": {"notes": ["The free electrons' plasma energy is 5.74 eV (5.8 along a, 6.2 along b and 5.1 along c). The plasmon is given for light polarised along b, where the crystal conducts best. That polarisation's ε₁ first rises through zero at 1.63 eV, but with an ε₂ of 26 that is too damped to count as a plasmon. The lowest zero that is sharp, or has little loss, is the plasmon at 23.03 eV.", "Up to 8 eV, the mean ε₂ of the transitions between bands has a local peak of 18 at 4.9 eV. For light polarised along b, the ε₂ of the transitions between bands is already over 1 at 0.3 eV, the lowest energy that is looked at, so no onset is given. A clear window, in which it stays under 1 just above the plasmon, is looked for only where the plasmon lies under 5 eV.", "The absorption of a small sphere of it in water has no strong, clear peak between 0.5 and 5 eV, but rises to 29 μm² per μm³ by 5 eV. The sphere's plasmon needs ε₁ near −3.5 and a small ε₂.", "From 2.47 eV to 4.10 eV, ε₁ is negative for one polarisation and positive for another, and that is the widest of several such stretches. But to count as hyperbolic it has to be larger in size than ε₂ in both, and no such range is 0.05 eV wide. Within that stretch it comes nearest at 3.68 eV, where ε is −0.57 + 16i along a, −2.2 + 16i along b and 1.9 + 17i along c."]}, "run_times": {"this_property": ["r²SCAN single point with independent-particle optics (8 atoms, 504 k-points, 252-point k-mesh for the optics, 135 bands, k·p interpolation between the k-points): 3.2 min on 4 vCPUs (Intel Xeon)."]}}